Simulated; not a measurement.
{"formula": "Mg2Ga2Se4S", "space_group": "P-3m1", "property": "dielectric response", "method": {"name": "r²SCAN perturbation theory for the field, and r²SCAN+rVV10 finite displacements for the vibrations, at 0 K", "program": "dft", "known_error": "In our tests against measurements, in r²SCAN, electronic permittivities of main-group and closed-shell compounds were typically 4% too high (65 crystals), and static ones under 20 were 4% off (85, mostly measured at room temperature)."}, "notes": ["In our tests on crystals that have gaps under 1.5 eV and no Pb or Bi, the electronic permittivity was up to 40% off.", "The indices and the reflectance, at normal incidence, hold well below the gap and above the vibrations, and the polarisability is by Clausius and Mossotti's relation. A single permittivity is a mean over directions, and the single index and the reflectance follow from the mean electronic permittivity. The principal indices are listed lowest first, and the birefringence is their spread.", "Tensors have x along a and y in the plane of a and b, and a Born tensor is that of the atom at its site's listed position, with a row for each direction of the field. An element's sites are numbered in the structure's order.", "The listed frequencies are harmonic, at Γ and transverse, with each degenerate set given once. Stability away from Γ wasn't calculated.", "The remaining notes are on the crystal's structure and ground state.", "The gap in r²SCAN+rVV10 is typically 20 to 30% too narrow, by our tests."], "caution": "Some of these results are doubtful; see the notes after them.", "values": {"static_permittivity": 10.8, "electronic_permittivity": 5.98, "ionic_permittivity": 4.79, "refractive_index": 2.45, "principal_refractive_indices": [2.417, 2.461, 2.461], "birefringence": 0.044, "reflectance_below_the_gap": 0.176, "electronic_polarisability_Å3_per_formula_unit": 30.2, "static_permittivity_tensor": [[12.1, 0, 0], [0, 12.1, 0], [0, 0, 8.12]], "electronic_permittivity_tensor": [[6.06, 0, 0], [0, 6.06, 0], [0, 0, 5.84]], "born_charges_e": [{"site": "Mg", "mean": 2.3, "tensor": [[2.34, 0, 0], [0, 2.34, 0], [0, 0, 2.22]]}, {"site": "Ga", "mean": 2.46, "tensor": [[2.72, 0, 0], [0, 2.72, 0], [0, 0, 1.96]]}, {"site": "Se1", "mean": -1.85, "tensor": [[-2.35, 0, 0], [0, -2.35, 0], [0, 0, -0.85]]}, {"site": "Se2", "mean": -1.65, "tensor": [[-1.42, 0, 0], [0, -1.42, 0], [0, 0, -2.1]]}, {"site": "S", "mean": -2.52, "tensor": [[-2.56, 0, 0], [0, -2.56, 0], [0, 0, -2.44]]}], "infrared_active_frequencies_cm-1": [44, 129, 157, 200, 225, 234, 300, 333], "permittivity_that_each_adds": [0.12, 0.64, 0.02, 1.25, 0.02, 2.02, 0.72, 0.01], "other_optical_frequencies_cm-1": [33, 65, 68, 192, 200, 237, 317, 347], "highest_polar_longitudinal_frequency_cm-1": 354}, "structure": {"cell": {"a": 3.838, "c": 15.874}, "sites": [["Mg", "2d", "1/3", "2/3", 0.0936], ["Ga", "2d", "1/3", "2/3", 0.6725], ["Se", "2d", "1/3", "2/3", 0.3966], ["Se", "2d", "1/3", "2/3", 0.8175], ["S", "1a", 0, 0, 0]], "relaxed_in": "r²SCAN+rVV10", "starting_structure": "a calculated one, made by putting other elements into a structure from the Materials Project or the Crystallography Open Database and relaxing it with the learned potential PET-OMat"}, "ground_state": {"method": "r²SCAN+rVV10", "program": "dft", "energy_above_hull_meV_per_atom": 21, "magnetic_order": "none"}, "notes_on_the_results": {"notes": ["The least direct gap is only 1.15 eV in r²SCAN+rVV10, whose gaps are usually too narrow, so the electronic permittivity and the figures that grow with it may be too large. In our tests r²SCAN's ε∞ was 7% above measurement in GaAs, but 29% in Cu₂O, whose band edge has d states.", "Of the 4.79 that the ions add to the mean permittivity, 2.02 comes from the vibration at 234 cm⁻¹ (kinetic energy 77% Mg and 16% Se), 1.25 from that at 200 cm⁻¹ (52% Ga and 48% Se) and 0.72 from that at 300 cm⁻¹ (42% Mg, 26% Se, 17% Ga and 15% S). The lowest vibration that adds 0.1 or more is at 44 cm⁻¹ (59% Se, 22% Ga and 13% Mg), and adds 0.12. The polar vibrations' mean frequency, weighted by what each adds and taken over inverse squares, is 164 cm⁻¹.", "The lowest optical vibration's kinetic energy is 54% Se and 45% Ga, and the highest one's 48% Mg, 31% Se and 22% Ga.", "The structure's symmetry forbids piezoelectricity."]}, "run_times": {"this_property": ["r²SCAN+rVV10 finite-difference Γ-point phonons with their ground state (9 atoms, 144 k-points): 36 s on 16 vCPUs (AMD EPYC).", "r²SCAN DFPT permittivity and Born charges with their ground state (9 atoms, 144 k-points, 432-point k-mesh for the density and further k-points of its own for the field's response): 52 s on 16 vCPUs (AMD EPYC).", "Together these used 23 vCPU-minutes."]}}